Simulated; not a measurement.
{"material": "amorphous SiO₂/largely crystalline HfO₂ with an oxide layer of Nb", "family": "dipole layers between amorphous silica and largely crystalline hafnia", "design": {"dopant": "Nb", "codopant": null, "share": 50}, "added_cations_1e14_per_cm2": {"Nb": 7.26}, "method": "Learned potentials made this structure. NEP89 quenched the two films, and PET-MAD relaxed them, and then, with every mass set to 25 u, melted the middle of the stack at 5000 K, held it at 3200 K for 4.5 ps, cooled it to 1400 K in 9 ps and then to 100 K, and relaxed it. r²SCAN at 500 eV (PAW, Γ point, dipole correction) then relaxed it for up to 12 steps, towards 0.12 eV/Å. Atoms tagged 0 stayed where the potentials put them, and those tagged 2 moved as one body. The undoped stacks' and crystalline oxides' values were calculated beforehand in the DFT code, with the same PAW files. A threshold shift is the vacuum step of a blank, which is the same stack with a layer of HfO₂, less this stack's.", "check_against_measurements": "This method missed its check: for six elements, differences between mean shifts were 0.32 V off, where 0.25 was allowed and predicting no change gives 0.44. That supports a large change's direction, and not its size. The other quantities are unchecked. No measured shift was compared for Nb.", "limits": "There is no silicon channel, gate metal or fixed charge, and the layer was put at the interface by hand. The potentials have no explicit long-range electrostatics. PET-MAD's energies favour large dipoles more than r²SCAN's do, so it probably exaggerates differences between layers. The slab's free faces can set its gap. The melt's height is fixed by an assumed volume for each oxide, which the added thickness mostly repeats.", "note": "This is one small glass. Its step scatters from glass to glass by 0.6 to 1.2 V, depending on the layer, so only the mean of many is a prediction. A state's shares are as the DFT code divides it among the atoms, and another division would give other shares.", "zero_of_the_shifts": "The blank only adds HfO₂ to HfO₂, which should shift nothing, yet its vacuum step lies 0.26 ± 0.05 V from that of the stack with no layer, for an unknown cause. So the zero of these shifts is unsure by about that much, and those from the blank were mostly more negative than the measured ones. This layer's mean shift is negative from the blank and positive from the stack with no layer, so the calculation doesn't show which way it moves a threshold.", "threshold_shift_of_all_cells_V": {"mean": -0.194, "standard_error": 0.054, "cells": 128, "mean_from_the_stack_with_no_layer": 0.071}, "r2SCAN": {"vacuum_step_hafnia_less_silica_eV": -1.144, "slab_gap_eV": 3.35, "highest_filled_state_shares": {"O": 0.95, "Si": 0.0, "Hf": 0.05, "Nb": 0.0}, "lowest_empty_state_shares": {"O": 0.33, "Si": 0.01, "Hf": 0.03, "Nb": 0.63}, "threshold_shift_V": -0.558, "largest_force_left_eV_per_angstrom": 0.097, "dopants": {"Nb": {"effective_coordination_number": 4.51, "oxygen_bond_angstrom": 1.91, "share_of_its_oxygens_on_Si": 0.23, "share_of_its_oxygens_on_Hf": 0.5}}, "Si_O_Si_bridges": 43, "oxygens_on_one_Si": 10, "O_O_bonds": 0}, "structure_from_the_learned_potentials": {"cell_angstrom": [10.5, 10.5, 30.0], "elements": "O O O O O Si Si Si Si O Si Si O O O O O O O O Si Si O O Si Si O O O O Si O O Si Si O O Si O O Si Si Si Si O Si O O O O O O Si Si O O O Si O O O O O Si O O O O O Si O O Hf O Hf Hf Hf Hf O O O O O O O O O O O Hf O O O O O O O O O O O O O O Hf Hf Hf O O O O O Hf Hf Hf O O O O O Hf Hf Hf Hf Hf Hf O Hf O Hf Hf O O O O O Hf Hf O O Hf O O O Nb O O O O Nb O O O O O Nb O Nb O O O O O O Nb O O O Nb O Nb Nb", "tags": "0110100111100100111001010110001111000011111110111000011100000000001110012211112111212112212221211212122112122121212112121221222211221111212221121111111111111111111111111111", "positions_angstrom": [[1.5, 6.109, 8.756], [0.708, 0.773, 11.852], [9.627, 9.398, 12.059], [9.453, 1.032, 5.429], [3.251, 7.629, 12.656], [4.208, 8.184, 6.434], [9.647, 2.476, 6.224], [3.673, 7.558, 14.231], [9.627, 7.934, 11.432], [4.074, 9.496, 10.925], [8.014, 4.518, 9.652], [3.072, 6.487, 8.623], [7.533, 4.379, 8.126], [3.36, 6.166, 14.993], [8.498, 3.562, 5.811], [2.8, 2.696, 7.748], [2.257, 1.707, 10.038], [1.323, 3.116, 12.323], [7.69, 8.463, 15.557], [9.347, 2.106, 7.787], [7.524, 4.675, 6.539], [0.527, 3.287, 13.724], [7.769, 8.031, 7.868], [4.933, 1.748, 14.691], [6.704, 9.218, 7.898], [10.489, 6.532, 9.038], [5.289, 7.823, 14.312], [3.265, 4.152, 5.664], [8.193, 6.123, 6.155], [9.105, 8.671, 5.628], [1.976, 1.761, 11.636], [6.025, 2.514, 12.421], [9.367, 0.475, 9.896], [7.152, 1.935, 11.403], [9.963, 10.041, 5.941], [0.976, 9.902, 5.421], [5.645, 8.907, 6.713], [2.952, 1.328, 8.613], [6.31, 0.734, 10.688], [0.618, 7.637, 15.195], [7.007, 6.754, 11.431], [4.065, 7.879, 11.269], [9.672, 0.399, 11.486], [4.591, 2.322, 13.194], [9.49, 5.298, 9.531], [2.338, 2.895, 6.192], [8.456, 1.266, 12.139], [3.506, 6.878, 10.136], [6.993, 5.436, 10.512], [3.351, 7.867, 7.788], [0.69, 3.065, 6.06], [9.98, 10.101, 7.563], [4.397, 5.188, 6.302], [5.157, 10.325, 10.012], [5.903, 9.102, 9.276], [4.05, 3.348, 20.532], [5.934, 4.643, 6.099], [2.359, 10.478, 6.036], [3.961, 5.355, 7.871], [3.424, 9.337, 5.614], [2.252, 0.192, 7.668], [2.692, 1.472, 5.442], [4.458, 0.77, 8.877], [8.807, 7.499, 6.761], [10.143, 7.243, 7.624], [4.354, 6.725, 5.687], [0.104, 7.68, 10.182], [9.392, 3.277, 13.86], [7.816, 3.051, 10.381], [9.003, 0.622, 8.344], [7.481, 0.161, 7.915], [10.095, 6.887, 12.589], [3.964, 5.084, 24.15], [5.114, 3.333, 24.575], [8.097, 8.384, 20.422], [5.508, 3.444, 19.036], [0.202, 6.607, 19.099], [0.395, 10.258, 18.976], [10.364, 3.342, 24.579], [9.026, 10.085, 17.924], [4.605, 7.75, 20.027], [1.54, 3.255, 20.896], [2.672, 3.34, 24.526], [9.37, 6.542, 20.632], [5.435, 5.084, 22.761], [9.247, 6.918, 17.653], [6.886, 6.827, 20.933], [5.434, 8.586, 22.758], [10.361, 10.341, 24.574], [1.648, 1.628, 16.606], [7.919, 10.34, 24.524], [7.961, 8.589, 22.567], [5.435, 1.587, 22.756], [5.328, 3.445, 16.892], [2.669, 10.337, 24.521], [6.972, 8.377, 18.574], [9.343, 4.714, 18.704], [2.713, 1.592, 22.566], [9.247, 3.373, 20.797], [2.712, 8.591, 22.562], [5.589, 7.452, 11.508], [5.111, 10.336, 24.571], [5.109, 6.834, 24.573], [4.208, 7.867, 17.366], [4.169, 4.398, 15.294], [1.3, 10.342, 23.048], [3.035, 1.569, 20.357], [7.962, 5.088, 22.569], [10.36, 6.838, 24.575], [5.965, 5.14, 14.705], [7.918, 6.842, 24.524], [1.337, 4.854, 19.0], [6.553, 3.336, 23.049], [7.944, 1.668, 20.431], [1.303, 3.342, 23.05], [1.513, 10.419, 20.88], [4.17, 0.009, 20.753], [7.964, 1.592, 22.568], [7.332, 10.252, 20.822], [7.921, 3.34, 24.526], [2.775, 4.98, 20.384], [3.962, 8.585, 24.147], [9.212, 8.589, 24.152], [8.072, 5.023, 20.504], [6.549, 6.836, 23.05], [9.215, 5.088, 24.153], [2.668, 6.841, 24.517], [3.967, 1.586, 24.15], [1.825, 6.86, 20.691], [0.122, 3.127, 19.33], [6.55, 10.337, 23.049], [0.184, 8.591, 22.762], [6.671, 3.415, 20.928], [8.294, 0.841, 15.663], [2.366, 9.376, 18.742], [6.849, 5.193, 18.811], [9.216, 1.591, 24.153], [3.083, 8.91, 20.551], [0.185, 1.595, 22.762], [2.713, 5.086, 22.564], [1.298, 6.84, 23.046], [1.482, 7.279, 17.599], [4.317, 1.792, 18.578], [0.184, 5.09, 22.76], [5.308, 7.006, 18.508], [0.721, 2.045, 14.808], [8.085, 3.721, 16.397], [0.945, 4.75, 14.344], [8.144, 7.719, 10.84], [8.153, 5.482, 17.251], [10.308, 2.47, 17.208], [6.534, 6.43, 16.78], [7.467, 6.515, 12.966], [2.972, 8.746, 15.054], [4.27, 5.358, 18.943], [4.77, 1.53, 16.666], [6.025, 0.168, 16.922], [6.778, 6.77, 14.712], [0.895, 10.109, 16.876], [8.713, 5.963, 15.272], [3.923, 3.76, 13.47], [3.271, 0.382, 16.553], [2.955, 3.013, 16.222], [3.428, 1.481, 12.359], [7.57, 9.568, 17.019], [10.085, 8.616, 19.723], [7.037, 2.163, 18.782], [9.789, 1.239, 19.753], [9.138, 2.397, 15.633], [1.648, 1.663, 18.74], [2.261, 8.725, 16.828], [10.349, 6.334, 14.364]]}, "structure_after_r2SCAN": {"cell_angstrom": [10.5, 10.5, 30.0], "elements": "O O O O O Si Si Si Si O Si Si O O O O O O O O Si Si O O Si Si O O O O Si O O Si Si O O Si O O Si Si Si Si O Si O O O O O O Si Si O O O Si O O O O O Si O O O O O Si O O Hf O Hf Hf Hf Hf O O O O O O O O O O O Hf O O O O O O O O O O O O O O Hf Hf Hf O O O O O Hf Hf Hf O O O O O Hf Hf Hf Hf Hf Hf O Hf O Hf Hf O O O O O Hf Hf O O Hf O O O Nb O O O O Nb O O O O O Nb O Nb O O O O O O Nb O O O Nb O Nb Nb", "tags": "0110100111100100111001010110001111000011111110111000011100000000001110012211112111212112212221211212122112122121212112121221222211221111212221121111111111111111111111111111", "positions_angstrom": [[1.5, 6.109, 8.756], [0.689, 0.935, 11.873], [9.678, 9.488, 12.048], [9.453, 1.032, 5.429], [3.274, 7.72, 12.648], [4.208, 8.184, 6.434], [9.647, 2.476, 6.224], [3.749, 7.766, 14.208], [9.654, 8.042, 11.373], [4.094, 9.536, 10.922], [8.032, 4.563, 9.646], [3.072, 6.487, 8.623], [7.533, 4.379, 8.126], [3.454, 6.396, 15.012], [8.498, 3.562, 5.811], [2.8, 2.696, 7.748], [2.267, 1.728, 10.034], [1.357, 3.296, 12.23], [7.767, 8.743, 15.471], [9.347, 2.106, 7.787], [7.524, 4.675, 6.539], [0.599, 3.509, 13.647], [7.769, 8.031, 7.868], [4.99, 1.96, 14.655], [6.704, 9.218, 7.898], [10.502, 6.563, 9.039], [5.362, 8.056, 14.234], [3.265, 4.152, 5.664], [8.193, 6.123, 6.155], [9.105, 8.671, 5.628], [1.98, 1.891, 11.623], [6.02, 2.636, 12.345], [9.372, 0.521, 9.897], [7.152, 2.002, 11.38], [9.963, 10.041, 5.941], [0.976, 9.902, 5.421], [5.645, 8.907, 6.713], [2.952, 1.328, 8.613], [6.322, 0.779, 10.682], [0.769, 7.863, 15.103], [7.048, 6.851, 11.394], [4.078, 7.917, 11.25], [9.678, 0.496, 11.49], [4.609, 2.507, 13.165], [9.507, 5.333, 9.535], [2.338, 2.895, 6.192], [8.444, 1.336, 12.138], [3.498, 6.903, 10.135], [7.043, 5.509, 10.507], [3.351, 7.867, 7.788], [0.69, 3.065, 6.06], [9.98, 10.101, 7.563], [4.397, 5.188, 6.302], [5.18, 10.354, 10.012], [5.918, 9.122, 9.282], [4.18, 3.621, 20.466], [5.934, 4.643, 6.099], [2.359, 10.478, 6.036], [3.961, 5.355, 7.871], [3.424, 9.337, 5.614], [2.252, 0.192, 7.668], [2.692, 1.472, 5.442], [4.458, 0.77, 8.877], [8.807, 7.499, 6.761], [10.143, 7.243, 7.624], [4.354, 6.725, 5.687], [0.123, 7.764, 10.124], [9.465, 3.485, 13.782], [7.842, 3.102, 10.367], [9.003, 0.622, 8.344], [7.481, 0.161, 7.915], [10.147, 6.994, 12.514], [4.104, 5.367, 24.078], [5.254, 3.616, 24.503], [8.216, 8.669, 20.354], [5.644, 3.712, 18.975], [0.324, 6.881, 19.053], [0.493, 10.536, 18.906], [10.504, 3.626, 24.507], [9.12, 10.365, 17.872], [4.697, 7.997, 19.976], [1.676, 3.536, 20.822], [2.812, 3.624, 24.454], [9.499, 6.838, 20.594], [5.574, 5.368, 22.689], [9.342, 7.262, 17.614], [7.011, 7.107, 20.851], [5.573, 8.869, 22.687], [10.5, 10.625, 24.502], [1.761, 1.885, 16.546], [8.058, 10.623, 24.453], [8.1, 8.873, 22.495], [5.575, 1.871, 22.684], [5.449, 3.675, 16.831], [2.809, 10.621, 24.45], [7.066, 8.657, 18.514], [9.51, 5.047, 18.64], [2.853, 1.876, 22.495], [9.383, 3.663, 20.709], [2.851, 8.875, 22.49], [5.602, 7.481, 11.461], [5.251, 10.62, 24.5], [5.249, 7.118, 24.502], [4.301, 8.136, 17.314], [4.284, 4.626, 15.251], [1.439, 10.626, 22.977], [3.161, 1.836, 20.296], [8.102, 5.372, 22.498], [10.5, 7.122, 24.503], [6.056, 5.406, 14.688], [8.057, 7.126, 24.453], [1.49, 5.136, 18.929], [6.692, 3.62, 22.977], [8.082, 1.948, 20.358], [1.442, 3.626, 22.979], [1.63, 10.701, 20.803], [4.274, 0.263, 20.681], [8.104, 1.875, 22.496], [7.462, 10.538, 20.754], [8.061, 3.623, 24.454], [2.919, 5.256, 20.312], [4.102, 8.869, 24.076], [9.352, 8.873, 24.081], [8.21, 5.317, 20.442], [6.688, 7.12, 22.978], [9.355, 5.372, 24.082], [2.808, 7.125, 24.446], [4.107, 1.869, 24.078], [1.935, 7.134, 20.631], [0.262, 3.417, 19.257], [6.69, 10.621, 22.977], [0.323, 8.875, 22.691], [6.81, 3.704, 20.85], [8.37, 1.133, 15.636], [2.461, 9.645, 18.663], [6.987, 5.469, 18.747], [9.356, 1.875, 24.082], [3.18, 9.177, 20.471], [0.325, 1.878, 22.691], [2.853, 5.37, 22.493], [1.437, 7.124, 22.974], [1.581, 7.541, 17.535], [4.45, 2.045, 18.537], [0.323, 5.374, 22.689], [5.413, 7.288, 18.44], [0.83, 2.296, 14.747], [8.251, 4.033, 16.382], [1.029, 4.964, 14.275], [8.166, 7.835, 10.782], [8.281, 5.798, 17.208], [10.438, 2.758, 17.143], [6.639, 6.727, 16.725], [7.544, 6.691, 12.926], [3.076, 9.001, 14.988], [4.406, 5.618, 18.867], [4.877, 1.762, 16.637], [6.117, 0.387, 16.889], [6.869, 7.045, 14.665], [0.977, 10.373, 16.8], [8.826, 6.26, 15.239], [4.001, 3.976, 13.43], [3.371, 0.626, 16.505], [3.063, 3.272, 16.209], [3.418, 1.655, 12.382], [7.676, 9.826, 16.96], [10.199, 8.902, 19.666], [7.167, 2.425, 18.709], [9.916, 1.533, 19.681], [9.241, 2.673, 15.594], [1.771, 1.93, 18.666], [2.343, 8.992, 16.755], [10.458, 6.559, 14.306]]}, "run_times": ["melt and quench of 2 cells with the learned potential PET-MAD, 64 runs (172 atoms): 2,460 to 5,323 s each on 4 vCPUs (AMD EPYC, Intel Xeon).", "r²SCAN relaxation, 128 runs (172 atoms): 103 to 619 s each on 16 vCPUs (AMD EPYC, Intel Xeon).", "HSE06 single point, 4 runs (172 atoms): 422 to 573 s each on 16 vCPUs (AMD EPYC)."]}